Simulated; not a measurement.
{"material": "Pnma CoB(001) on I4₁md TaP(101)", "family": "joints between two conductors", "design": {"substrate": "TaP", "film": "CoB", "fit": 1}, "method": "One abrupt interface between two stoichiometric slabs in vacuum, at 0 K, with the film strained to the substrate. Indices are on the axes of each space group's standard setting. Each crystal was relaxed beforehand in r²SCAN+rVV10 in VASP. The learned potential PET-MAD ranked its faces and endings, and with D3 chose the arrangement, and but for magnetic metals and some other magnets set the film's thinning and inner displacements and each slab's far face, which DFT holds as they are. r²SCAN+rVV10 in our DFT code (PAW, 480 eV, dipole correction) relaxed up to 6 Å on each side of the interface, and the same atoms of each slab alone, for up to three pairs of endings. The values are those of the pair with the highest work of separation less the cost of its two cuts, which is the potential's less what the bare slabs gain in DFT.", "check_against_measurements": {"summary": "The works were compared with published values for 30 pairs. The 6 pairs of solid elements, whose values rest on estimated surface energies, were 0.27 J/m² off (root mean square), but the 24 of a metal on a carbide, nitride or boride, mostly measured as liquid drops and then raised by 28% (the median by which the solid metals' calculated surface energies exceed their liquids' measured surface tensions), were 1.3 J/m² too high on average, and their differences hardly beat predicting none (1.15 against 1.26 J/m²). The work functions of 41 faces, nearly all of elements, were 0.31 eV off, and 0.11 eV too low on average. Works between other compounds, and the distance, are unchecked. About a fifth of the library was added after this comparison: most of its magnets, ordered alloys and semimetals, every crystal of over 24 atoms, and those with Pr, Nd or a noble gas.", "properties": {"work of separation": {"bar": "missed, with an error in a change of 1.18 J/m², against a bar of 0.45 and 1.44 for predicting no change", "least_change_taken_as_resolved": "1.45 J/m²"}, "contact potential": {"bar": "missed, with an error in a change of 0.41 eV, against a bar of 0.30 and 0.82 for predicting no change", "least_change_taken_as_resolved": "0.45 eV"}}}, "warnings": ["Nothing tests how far the two crystals would react in time, or whether this interface could be grown. Other faces, endings or oxygen contents can give very different values."], "caution": "Some of these results are doubtful; see the notes after them.", "substrate": {"formula": "TaP", "space_group": "I4_1md", "lattice_lengths_A": [3.318, 3.318, 11.35], "face": "(101)", "cells_in_the_ending": 1, "outer_planes_before_relaxing": "P, Ta at 0.5 Å, Ta at 1.3 Å, P at 2.4 Å", "on_the_relaxed_bare_face": "each element's outermost atom lies at a depth of 0.0 Å for P and 0.7 Å for Ta", "bare_work_function_eV": 4.7}, "film": {"formula": "CoB", "space_group": "Pnma", "lattice_lengths_A": [5.106, 3.041, 3.88], "face": "(001)", "cells_in_the_ending": 1, "outer_planes_before_relaxing": "CoB, CoB at 1.0 Å, CoB at 1.9 Å, CoB at 2.9 Å", "on_the_relaxed_bare_face": "each element's outermost atom lies at a depth of 0.0 Å for B and 0.1 Å for Co", "note": "The lattice lengths are the unstrained crystal's, and the bare levels the strained film's.", "bare_work_function_eV": 5.17}, "fit": "4 cells of CoB(001) on 3 of TaP(101), with [120] along [1-3-1], in 58.8 Å² and 144 atoms; the film is strained by −2.5% and −2.8% in the plane and +2.4% along its normal", "values": {"work_of_separation_J_per_m2": 3.69, "shortest_distance_across_A": 2.05, "contact_potential_eV": 0.48}, "standard_errors": {}, "definitions": {"work_of_separation_J_per_m2": "The energy to part the interface into two relaxed slabs, with the film still strained.", "shortest_distance_across_A": "The shortest distance between an atom of the substrate and one of the film.", "contact_potential_eV": "The film's work function less the substrate's, on the bare faces that join."}, "search": ["the learned potential PET-MAD, with D3's dispersion, relaxed 32 placings of 4 pairs of endings, and has a work of separation of 3.83 J/m² for this one", "TaP ends, before relaxing and in one cell of its face, in P, Ta at 0.5 Å, Ta at 1.3 Å, P at 2.4 Å", "CoB ends, before relaxing and in one cell of its face, in CoB, CoB at 1.0 Å, CoB at 1.9 Å, CoB at 2.9 Å"], "other_endings": ["in the same DFT with CoB ending in another arrangement of the same planes, which ranks 0.21 J/m² behind: contact potential +0.65 eV and work of separation 3.85 J/m², with a bare work function of 5.34 eV for CoB and B–P nearest across (its joined cell's furthest atom, of Ta, moved 0.35 Å)", "in the same DFT with TaP ending in P, P at 0.8 Å, Ta at 1.3 Å, Ta at 2.1 Å and CoB ending in another arrangement of the same planes, which ranks 0.81 J/m² behind: contact potential −0.28 eV and work of separation 3.42 J/m², with a bare work function of 5.62 eV for TaP, a bare work function of 5.34 eV for CoB and B–P nearest across (its joined cell's furthest atom, of P, moved 0.33 Å)"], "bonding": "shortest distance across 2.05 Å (Co–P, the film's atom first); contacts within 1.17 times their covalent radii and 0.7 Å of both atoms' shortest: Co–P 10.2 per nm² at 2.05–2.38 Å, B–P 1.7 per nm² at 2.08 Å, B–Ta 15.3 per nm² at 2.26–2.91 Å, Co–Ta 11.9 per nm² at 2.55–2.96 Å", "structure": {"cell_A": [[-4.977, -5.912, 0.0], [4.977, -5.912, 0.0], [0.0, 0.0, 38.4]], "symbols": "P Ta Ta P P Ta Ta P P Ta Ta P P Ta Ta P P Ta Ta P P Ta Ta P P Ta Ta P P Ta Ta P P Ta Ta P P Ta Ta P P Ta Ta P P Ta Ta P B Co Co B B Co Co B B Co Co B B Co Co B B Co Co B B Co Co B B Co Co B B Co Co B B Co Co B B Co Co B B Co Co B B Co Co B B Co Co B B Co Co B B Co Co B B Co Co B B Co Co B B Co Co B B Co Co B B Co Co B B Co Co B B Co Co B B Co Co B B Co Co B", "substrate_atoms": 48, "positions_from_the_learned_potential_A": [[-0.01, -4.14, 7.22], [3.32, -6.18, 8.46], [-1.66, -3.64, 9.08], [0.0, -1.77, 9.56], [-0.0, -4.94, 10.49], [3.32, -7.26, 11.48], [-1.66, -4.51, 12.3], [0.0, -2.7, 12.82], [0.0, -5.89, 13.61], [-1.67, -2.29, 14.66], [-1.66, -5.44, 15.47], [0.01, -3.61, 15.97], [3.3, -6.81, 16.71], [-1.71, -3.09, 17.86], [-0.01, -0.59, 18.5], [-0.06, -4.57, 18.75], [3.31, -4.14, 7.22], [-3.32, -6.18, 8.46], [1.66, -3.64, 9.08], [-1.66, -7.68, 9.56], [3.32, -4.94, 10.49], [-3.32, -7.26, 11.48], [1.66, -4.51, 12.3], [-1.66, -8.61, 12.82], [3.32, -5.89, 13.61], [1.68, -2.27, 14.67], [1.64, -5.46, 15.47], [-1.64, -9.57, 15.98], [-3.23, -6.82, 16.82], [1.7, -3.19, 17.81], [-1.66, -6.57, 18.89], [3.27, -4.66, 19.11], [-3.33, -4.14, 7.22], [0.0, -6.18, 8.46], [-0.0, -9.55, 9.08], [1.66, -7.68, 9.56], [-3.32, -4.94, 10.49], [0.0, -7.26, 11.48], [0.0, -10.42, 12.3], [1.66, -8.61, 12.82], [-3.32, -5.89, 13.61], [-0.0, -8.19, 14.67], [0.03, -11.39, 15.48], [1.64, -9.55, 16.02], [-0.09, -6.86, 16.81], [-0.0, -9.15, 17.89], [1.64, -6.47, 18.56], [-3.2, -4.68, 19.23], [-3.1, -5.11, 31.18], [-1.76, -3.63, 31.17], [0.86, -9.54, 30.39], [-0.56, -11.02, 30.37], [-0.91, -3.63, 29.35], [-2.36, -5.11, 29.26], [0.12, -11.02, 28.34], [1.54, -9.54, 28.34], [-3.08, -5.11, 27.35], [-1.65, -3.63, 27.33], [0.84, -9.54, 26.38], [-0.6, -11.02, 26.37], [-0.93, -3.62, 25.37], [-2.37, -5.1, 25.35], [0.11, -11.02, 24.4], [1.54, -9.54, 24.39], [-3.08, -5.06, 23.38], [-1.66, -3.58, 23.36], [0.82, -9.45, 22.48], [-0.61, -11.01, 22.4], [-0.93, -3.68, 21.46], [-2.37, -5.14, 21.32], [0.03, -10.73, 20.48], [1.63, -8.58, 19.51], [1.87, -8.06, 31.18], [3.22, -6.59, 31.17], [0.86, -6.58, 30.39], [-0.56, -8.06, 30.37], [4.07, -6.58, 29.35], [2.61, -8.06, 29.26], [0.12, -8.06, 28.34], [1.54, -6.58, 28.34], [1.89, -8.06, 27.35], [3.33, -6.58, 27.33], [0.84, -6.59, 26.38], [-0.6, -8.06, 26.37], [4.04, -6.58, 25.37], [2.61, -8.05, 25.35], [0.1, -8.06, 24.43], [1.59, -6.59, 24.41], [1.91, -8.07, 23.45], [3.35, -6.63, 23.33], [0.82, -6.68, 22.51], [-0.68, -8.05, 22.44], [-0.61, -0.76, 21.1], [2.84, -8.0, 21.02], [-0.06, -8.07, 20.39], [1.38, -6.78, 20.72], [1.87, -5.11, 31.18], [-1.76, -9.54, 31.17], [0.86, -3.63, 30.39], [-0.56, -5.11, 30.37], [-0.91, -9.54, 29.35], [2.61, -5.11, 29.26], [0.12, -5.11, 28.34], [1.54, -3.63, 28.34], [1.89, -5.11, 27.35], [-1.65, -9.54, 27.33], [0.84, -3.63, 26.38], [-0.6, -5.1, 26.37], [-0.93, -9.54, 25.37], [2.61, -5.1, 25.35], [0.12, -5.1, 24.4], [1.55, -3.63, 24.38], [1.92, -5.14, 23.4], [-1.68, -9.55, 23.4], [0.9, -3.65, 22.43], [-0.63, -5.12, 22.48], [-1.08, -9.48, 21.49], [2.66, -5.31, 21.23], [0.2, -5.2, 20.68], [1.88, -3.67, 20.47], [-3.1, -8.06, 31.18], [-1.76, -6.59, 31.17], [-4.12, -6.58, 30.39], [-0.56, -2.15, 30.37], [-0.91, -6.58, 29.35], [-2.36, -8.06, 29.26], [0.12, -2.15, 28.34], [-3.44, -6.58, 28.34], [-3.08, -8.06, 27.35], [-1.65, -6.58, 27.33], [-4.14, -6.59, 26.38], [-0.6, -2.15, 26.37], [-0.93, -6.58, 25.37], [-2.37, -8.05, 25.35], [0.12, -2.15, 24.39], [-3.43, -6.57, 24.41], [-3.09, -8.04, 23.39], [-1.67, -6.56, 23.42], [-4.14, -6.53, 22.46], [-0.52, -2.16, 22.29], [-0.99, -6.59, 21.43], [-2.45, -7.93, 21.36], [0.25, -2.62, 20.2], [-3.76, -6.65, 20.46]], "relaxed_positions_A": [[-0.01, -4.14, 7.22], [3.32, -6.18, 8.46], [-1.66, -3.64, 9.08], [0.0, -1.77, 9.56], [-0.0, -4.94, 10.49], [3.32, -7.26, 11.48], [-1.66, -4.51, 12.3], [0.0, -2.7, 12.82], [0.0, -5.89, 13.61], [-1.67, -2.26, 14.67], [-1.66, -5.41, 15.47], [0.01, -3.59, 16.0], [3.31, -6.8, 16.73], [-1.71, -3.06, 17.89], [0.02, -0.53, 18.5], [-0.05, -4.48, 18.85], [3.31, -4.14, 7.22], [-3.32, -6.18, 8.46], [1.66, -3.64, 9.08], [-1.66, -7.68, 9.56], [3.32, -4.94, 10.49], [-3.32, -7.26, 11.48], [1.66, -4.51, 12.3], [-1.66, -8.61, 12.82], [3.32, -5.89, 13.61], [1.68, -2.25, 14.69], [1.63, -5.44, 15.48], [-1.64, -9.56, 16.01], [-3.23, -6.79, 16.84], [1.7, -3.16, 17.85], [-1.67, -6.46, 18.91], [3.3, -4.68, 19.13], [-3.33, -4.14, 7.22], [0.0, -6.18, 8.46], [-0.0, -9.55, 9.08], [1.66, -7.68, 9.56], [-3.32, -4.94, 10.49], [0.0, -7.26, 11.48], [0.0, -10.42, 12.3], [1.66, -8.61, 12.82], [-3.32, -5.89, 13.61], [-0.01, -8.17, 14.68], [0.02, -11.36, 15.48], [1.64, -9.53, 16.05], [-0.1, -6.85, 16.82], [-0.01, -9.12, 17.95], [1.6, -6.37, 18.51], [-3.18, -4.52, 19.4], [-3.09, -5.21, 31.27], [-1.75, -3.73, 31.26], [0.87, -9.64, 30.48], [-0.56, -11.12, 30.46], [-0.9, -3.73, 29.44], [-2.35, -5.21, 29.35], [0.12, -11.12, 28.43], [1.55, -9.64, 28.43], [-3.08, -5.21, 27.44], [-1.64, -3.73, 27.42], [0.85, -9.65, 26.47], [-0.59, -11.12, 26.46], [-0.92, -3.73, 25.46], [-2.36, -5.2, 25.44], [0.11, -11.12, 24.49], [1.55, -9.63, 24.47], [-3.09, -5.17, 23.47], [-1.62, -3.74, 23.46], [0.8, -9.56, 22.55], [-0.63, -11.1, 22.45], [-0.93, -3.78, 21.55], [-2.36, -5.24, 21.37], [0.03, -10.85, 20.55], [1.77, -8.36, 19.6], [1.88, -8.17, 31.27], [3.23, -6.69, 31.26], [0.87, -6.69, 30.48], [-0.56, -8.17, 30.46], [4.08, -6.69, 29.44], [2.62, -8.17, 29.35], [0.12, -8.17, 28.43], [1.55, -6.69, 28.43], [1.9, -8.17, 27.44], [3.34, -6.69, 27.42], [0.85, -6.69, 26.47], [-0.59, -8.16, 26.46], [4.05, -6.68, 25.46], [2.62, -8.16, 25.44], [0.12, -8.15, 24.52], [1.6, -6.7, 24.48], [1.94, -8.17, 23.48], [3.39, -6.68, 23.42], [0.84, -6.79, 22.55], [-0.71, -8.14, 22.49], [-0.71, -0.83, 21.3], [2.74, -8.18, 21.46], [-0.07, -8.14, 20.43], [1.48, -6.94, 20.68], [1.88, -5.21, 31.27], [-1.75, -9.65, 31.26], [0.87, -3.73, 30.48], [-0.56, -5.21, 30.46], [-0.9, -9.64, 29.44], [2.62, -5.21, 29.35], [0.12, -5.21, 28.43], [1.55, -3.73, 28.43], [1.9, -5.21, 27.44], [-1.64, -9.64, 27.42], [0.85, -3.74, 26.47], [-0.59, -5.21, 26.46], [-0.92, -9.64, 25.46], [2.62, -5.2, 25.44], [0.13, -5.21, 24.49], [1.57, -3.73, 24.47], [1.91, -5.24, 23.47], [-1.65, -9.66, 23.47], [0.94, -3.73, 22.5], [-0.6, -5.23, 22.55], [-1.1, -9.56, 21.53], [2.64, -5.4, 21.23], [0.2, -5.3, 20.71], [1.81, -3.76, 20.58], [-3.09, -8.17, 31.27], [-1.75, -6.69, 31.26], [-4.11, -6.69, 30.48], [-0.56, -2.25, 30.46], [-0.9, -6.69, 29.44], [-2.35, -8.17, 29.35], [0.12, -2.25, 28.43], [-3.43, -6.69, 28.43], [-3.08, -8.17, 27.44], [-1.64, -6.69, 27.42], [-4.13, -6.69, 26.47], [-0.59, -2.25, 26.46], [-0.92, -6.68, 25.46], [-2.36, -8.16, 25.44], [0.12, -2.25, 24.48], [-3.41, -6.68, 24.49], [-3.07, -8.15, 23.47], [-1.66, -6.66, 23.48], [-4.1, -6.66, 22.5], [-0.5, -2.27, 22.44], [-0.98, -6.68, 21.47], [-2.46, -8.0, 21.3], [0.18, -2.61, 20.3], [-3.79, -6.69, 20.48]], "largest_force_eV_per_A": 0.031}, "notes_on_the_results": {"warnings": ["TaP has few states at its Fermi level, which its faces, strain or doping can therefore move, and it's calculated without spin–orbit coupling.", "The joined cell has rearranged, moving an atom of B in CoB by 1.6 Å, and another search could end elsewhere.", "The crystals have begun to react or mix, and the values include that. These atoms have lost at least half of their shortest bonds to their own crystal, and are bonded to the other: 1 B of CoB (from Co to P)."]}, "run_times": ["structure search with the learned potential PET-MAD and D3 (144 atoms): 340 s on 16 vCPUs (AMD EPYC).", "r²SCAN+rVV10 relaxation of a slab in our DFT code, 7 runs (48 to 144 atoms): 55 to 488 s each on 16 vCPUs (Intel Xeon).", "r²SCAN+rVV10 single point of a slab in our DFT code, 3 runs (144 atoms): 472 to 863 s each on 60 vCPUs (AMD EPYC, Intel Xeon).", "r²SCAN+rVV10 single point of a slab in our DFT code, 4 runs (48 to 96 atoms): 124 to 364 s each on 16 vCPUs (Intel Xeon)."]}